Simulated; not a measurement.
{"step": "CHCOH* → CCOH* + H*", "face": "η₂-CuAl(001)", "about": "Part of a network of reactions for the thermal atomic layer deposition of CuAl on itself. The slab was cut from the crystal at rev-vdW-DF2's lattice (a = 12.064, b = 4.085, c = 6.914 Å), and is 11.3 Å thick, with its lowest 70% of atoms held and Al and Cu outermost. That cell is monoclinic, with β = 124.9°. In rev-vdW-DF2 it had the lowest surface energy of 43 endings of 6 low-index faces that aren't polar, each in its smallest cell, at chemical potentials midway between those of the film's equilibria with its two neighbouring solids. In rev-vdW-DF2's tests of this slab with Cl, CO and an adatom, a finer k-mesh than the energies' moved an energy of adsorption by up to 0.02 eV (1.6%), a wider cell (where the site was the same) by 0.01 eV (1.1%), and more held layers by 0.05 eV (3.6%), where the percentages are of those energies' mean size. The film is taken to be this form of the crystal, though it may grow in another, or be amorphous.", "method": "Plane-wave PAW DFT in our DFT code. rev-vdW-DF2 made the structures and vibrations, from starts that learned potentials proposed, and r²SCAN+rVV10, optB88-vdW and RPBE are single points on those structures. optB88-vdW is close kin to rev-vdW-DF2, so their agreement shows little, and RPBE has no dispersion, so it binds large fragments too weakly. A star marks what is adsorbed. Each fragment is alone in its cell on a clean face, where a film that grows is crowded and rough. Energies are electronic, with no zero-point energy unless they say so. The slab is Al60Cu55, with its lowest 80 atoms held, in a cell of 1.23 nm² by 27.5 Å, with a dipole correction. Its k-mesh is 2×2 shifted for structures and 3×3 shifted for energies, which are extrapolated from a Gaussian smearing of 0.2 eV. Each energy had a search for lower electronic states. rev-vdW-DF2's also tested for a magnet, and the other methods have spin only where it found one. Wavenumbers are with the slab held still, so by the reduced mass the stretch of a bond to one of its atoms is too low, by up to about half where that atom is much the lighter. Reactants and products are each at their lowest found, and apart, from runs that aren't among those timed here. Free molecules and solids were relaxed in rev-vdW-DF2 too, in cells and meshes of their own, and each method has one cutoff for them and the slab. Atoms count as bonded within 1.22 times the sum of their covalent radii plus 0.1 Å, and hollows of different stacking aren't told apart.", "search": "The learned potential PET-MAD began 18 scans and 40 guesses with the bonds half made, and refined the lowest, which it also tried at 24 other places. Another learned potential climbed from 32 copies of the lowest tops. DFT tried 3 of the lowest paths, and a lower one may exist. Moves between sites and conformers are taken to be faster than the step. One calculator jumped between all these structures, which is the likely cause of any warning on its trajectory's energy.", "known_errors": ["Against 15 barriers of small molecules on Ru, Rh, Ir and NiAl, derived from measurements (three are those of functionals that match molecular beams, one of them RPBE), the mean absolute error was 0.41 eV (46% of the mean size) in rev-vdW-DF2, 0.50 (55%) in r²SCAN+rVV10, 0.35 (39%) in optB88-vdW and 0.16 (18%) in RPBE. On average rev-vdW-DF2 put the 7 from the gas 0.56 eV (77%) too low, the 5 splittings on the surface 0.29 eV (31%) too low and the 3 recombinations 0.28 eV (22%) too high. In rev-vdW-DF2, 29 differences between them of over 0.2 eV (0.87 on average) were 58% off, and 86% had the right sign. So rev-vdW-DF2 missed our pass mark (0.2 eV and 25%, with differences under 50% off and 85% right in sign). RPBE met it. Trends between faces are barely tested. No measured case had a halogen, a precursor or a large ligand, or was on Mo or a silicide.", "A random 162 steps were searched again on PET-MAD alone, about three times as hard and from another seed. In rev-vdW-DF2 its top was over 0.1 eV lower (about 14% of a typical barrier) in 24, and that much higher in 11. Only 10 of the lower ones were converged saddles that lead to the products, and those were at most 0.5 eV lower.", "As a test of the program alone, VASP made r²SCAN+rVV10 single points on the same structures for 1099 steps of smaller fragments without spin. Its barriers differed from our DFT code's by a mean 0.004 eV (0.6% of their mean size), and by at most 0.03."], "outcome": "The top is a saddle that was converged on DFT's forces, with a negative curvature along its mode. DFT relaxations from its two sides gave the structures before and after it. Those could stop at 0.05 eV/Å, so either may be a shelf and no true minimum.", "top_above_the_reactants_eV": {"rev-vdW-DF2": 1.54, "r²SCAN+rVV10": 1.4, "optB88-vdW": 1.64, "RPBE": 1.98, "range": "0.58 eV, 35% of their mean size (0.24 eV without RPBE)"}, "top_above_the_free_molecule_eV": {"rev-vdW-DF2": -1.07, "r²SCAN+rVV10": -1.25, "optB88-vdW": -1.1, "RPBE": -0.08, "range": "1.17 eV, 134% of their mean size (0.18 eV without RPBE)", "signs": "agree"}, "reaction_energy_eV": {"rev-vdW-DF2": 0.48, "r²SCAN+rVV10": 0.39, "optB88-vdW": 0.48, "RPBE": 0.85, "range": "0.46 eV, 84% of their mean size (0.09 eV without RPBE)", "signs": "agree"}, "rates": {"about": "By transition-state theory, at kT/h over the highest in free energy of the top and the two sides, with no tunnelling, diffusion or count of equivalent paths. Where two fragments meet, a constant is per site, and is to be multiplied by both coverages. The adsorbate's atoms vibrate harmonically on a rigid slab, with imaginary modes and those under 50 cm⁻¹ raised to that, which understates the entropy of what is loosely bound.", "°C": [200, 300, 400], "forward": {"rev-vdW-DF2_zero_point_change_to_the_top_eV": -0.17, "rev-vdW-DF2_prefactor_over_the_top_at_300_°C_per_s": "2.6e+12", "log10_rate_constant_per_s": {"rev-vdW-DF2": [-2.2, 0.4, 2.3], "r²SCAN+rVV10": [-0.8, 1.6, 3.3], "optB88-vdW": [-3.3, -0.5, 1.5], "RPBE": [-6.9, -3.4, -1.0], "range": [6.1, 5.0, 4.3], "range_without_RPBE": [2.5, 2.1, 1.8]}}, "backward": {"rev-vdW-DF2_zero_point_change_to_the_top_eV": -0.04, "rev-vdW-DF2_prefactor_over_the_top_at_300_°C_per_s": "1.2e+13", "log10_rate_constant_per_s": {"rev-vdW-DF2": [2.1, 4.1, 5.5], "r²SCAN+rVV10": [2.6, 4.5, 5.8], "optB88-vdW": [1.0, 3.2, 4.7], "RPBE": [1.5, 3.5, 5.0], "range": [1.6, 1.3, 1.1], "range_without_RPBE": [1.6, 1.3, 1.1]}}, "from_the_gas": {"about": "Of an ideal gas that is trapped at every collision, and then either leaves or takes this step, on 15 sites a nm².", "collisions_per_site_and_s_at_10_Pa": [12000.0, 11000.0, 10000.0], "log10_chance_per_collision": {"rev-vdW-DF2": [0.0, 0.0, 0.0], "r²SCAN+rVV10": [0.0, 0.0, 0.0], "optB88-vdW": [0.0, 0.0, 0.0], "RPBE": [-3.3, -3.6, -3.7], "range": [3.3, 3.6, 3.7], "range_without_RPBE": [0.0, 0.0, 0.0]}}}, "in_rev-vdW-DF2": {"apart": {"CHCOH*": "C to 1 Al (×2)", "CCOH*": "C to 1 Al and 2 Cu; C to 1 Al; O to 1 Al", "H*": "H to 1 Al"}, "along_the_path": {"before": {"eV_against_the_top_on_the_structures_mesh": -1.45, "parting_C1–H2_Å": 1.1, "bonded": "C to 1 Al (×2); O to 1 Al"}, "top": {"eV_against_the_top_on_the_structures_mesh": 0.0, "parting_C1–H2_Å": 1.99, "bonded": "C to 1 Al and 2 Cu; H to 1 Cu; C to 1 Al; O to 1 Al"}, "after": {"eV_against_the_top_on_the_structures_mesh": -0.59, "parting_C1–H2_Å": 3.34, "bonded": "C to 1 Al and 2 Cu; H to 1 Al and 1 Cu; C to 2 Al; O to 1 Al"}}, "at_the_top": {"bonds_to_the_slab_Å": {"C1–Al(s)": [1.93], "C1–Cu(s)": [2.05, 2.27], "H2–Cu(s)": [1.54], "C3–Al(s)": [2.04], "O4–Al(s)": [1.96]}, "own_bonds_Å": {"C1–C3": 1.35, "C3–O4": 1.48, "O4–H5": 0.99}, "bader_charge_e": -1.94, "bader_charges_e": {"C1": -0.91, "H2": -0.13, "C3": -0.27, "O4": -1.19, "H5": 0.55}, "work_function_eV": {"clean": 4.09, "with_it": 4.16}, "d_band_centre_of_the_bonded_atoms_when_clean_eV": -3.59, "largest_move_of_a_slab_atom_Å": 0.41, "wavenumbers_cm-1": "667i 201 232 274 287 308 370 420 625 707 739 1163 1428 1684 3380", "structure_Å": "C1 0.00 0.00 0.94; H2 -1.56 -1.04 1.61; C3 -0.15 1.30 1.30; O4 -1.54 1.67 1.64; H5 -1.57 2.66 1.70; Cu(s) -0.28 0.61 -1.23; Cu(s) -1.41 -1.23 0.10; Al(s) 1.31 -1.13 0.10; Al(s) 0.95 2.61 0.18; Al(s) -2.53 1.04 0.07"}}, "notes": ["No barrier was sought between the gas and its adsorbed state."], "run_times": ["a search for a fragment's poses with the learned potential PET-MAD (120 atoms): 821 s on 16 vCPUs (AMD EPYC).", "a search for a step's saddles with the learned potential PET-MAD (120 atoms): 1,141 s on 16 vCPUs (AMD EPYC).", "rev-vdW-DF2 search for a saddle and its ends in our DFT code, with the learned potential PET-MAD choosing the steps, 2 runs (120 atoms): 675 to 884 s each on 16 vCPUs (AMD EPYC, Intel Xeon).", "rev-vdW-DF2 relaxation of a slab in our DFT code (115 atoms): 109 s on 16 vCPUs (Intel Xeon).", "rev-vdW-DF2 single point on a slab in our DFT code, with a search for lower electronic states, 3 runs (115 to 120 atoms): 61 to 696 s each on 16 vCPUs (Intel Xeon).", "r²SCAN+rVV10 single point on a slab in our DFT code, with a search for lower electronic states, 2 runs (115 to 120 atoms): 171 to 434 s each on 16 vCPUs (AMD EPYC, Intel Xeon).", "optB88-vdW single point on a slab in our DFT code, with a search for lower electronic states, 2 runs (115 to 120 atoms): 57 to 266 s each on 16 vCPUs (AMD EPYC, Intel Xeon).", "RPBE single point on a slab in our DFT code, with a search for lower electronic states, 2 runs (115 to 120 atoms): 43 to 70 s each on 16 vCPUs (AMD EPYC).", "searches for saddles and their ends with a learned potential, and not DFT (120 atoms): 18 s on one shared H100.", "rev-vdW-DF2 force constants of an adsorbate by finite differences in our DFT code (120 atoms): 914 s on 16 vCPUs (AMD EPYC)."]}